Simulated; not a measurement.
{"formula": "Ba2PtIn", "space_group": "Cm", "property": "electric field gradients and quadrupole couplings", "method": {"name": "r²SCAN+rVV10", "program": "dft", "known_error": "These runs use's own PAW data, which differ from the ground state's."}, "notes": ["The gradients are for atoms at rest. Vzz is the tensor's principal value of largest size. A coupling is the size of eQVzz/h, for the isotope's tabulated quadrupole moment Q (Stone, IAEA, INDC(NDS)-0833, 2021). A site's number counts its element's sites in the structure's order.", "Spin–orbit coupling is left out, which can move the gradients at and beside Pt and In. In our tests it moved some heavy elements' by next to nothing, and Bi's in Bi₂Se₃ by over half.", "We haven't compared a gradient at Pt with measurement, so the known error doesn't cover it."], "caution": "Some of these results are doubtful; see the notes after them.", "structure": {"cell": {"a": 8.738, "b": 4.422, "c": 8.794, "beta": 106.59}, "sites": [["Ba", "2a", 0, 0, 0], ["Ba", "2a", 0.1471, 0, 0.507], ["Pt", "2a", 0.447, 0, 0.2532], ["In", "2a", 0.7617, 0, 0.2534]], "relaxed_in": "r²SCAN+rVV10", "starting_structure": "a calculated one from the Alexandria database"}, "values": {"sites": {"Ba1": {"Vzz_1e21_V_per_m2": -1.64, "asymmetry": 0.72, "isotope": "137Ba", "quadrupole_coupling_size_MHz": 9.35, "highest_NQR_line_MHz": 5.06}, "Ba2": {"Vzz_1e21_V_per_m2": -1.46, "asymmetry": 0.22, "isotope": "137Ba", "quadrupole_coupling_size_MHz": 8.33, "highest_NQR_line_MHz": 4.2}, "Pt": {"Vzz_1e21_V_per_m2": 28.2, "asymmetry": 0.81, "Vzz_axis": "at 90° to its shortest bond (to In)"}, "In": {"Vzz_1e21_V_per_m2": 14.6, "asymmetry": 0.94, "isotope": "115In", "quadrupole_coupling_size_MHz": 272, "highest_NQR_line_MHz": 41.9}}}, "ground_state": {"method": "r²SCAN+rVV10", "program": "dft", "energy_above_hull_meV_per_atom": 106, "magnetic_order": "none"}, "notes_on_the_results": {"notes": ["By Löwdin's projections in the DFT code, Pt's d orbitals hold 9.12 electrons, and dxy + dx²−y² − (dxz + dyz)/2 − dz² is −0.06, with z along the axis of Vzz. These counts move charge from anions to cations, so they compare only between sites with like neighbours, and to about 0.03 electron. A positive imbalance makes Vzz more positive, but uneven p orbitals, which aren't counted, often outweigh it.", "The gradient at Pt is what is left of large parts that cancel.", "At Ba1, Ba2 and In, a coarser mesh of k-points may change the gradient by up to a quarter, or by 0.04 × 10²¹ V/m² where it is small.", "Where the asymmetry is near 1, Vzz's sign and axis say little."]}, "run_times": {"this_property": ["r²SCAN+rVV10 single point with electric field gradients (4 atoms, 6,084 k-points): 2.3 min on 16 vCPUs (Intel Xeon).", "r²SCAN+rVV10 single point with electric field gradients on a coarser k-mesh as a check (4 atoms, 2,400 k-points): 88 s on 4 vCPUs (Intel Xeon).", "r²SCAN+rVV10 single point (4 atoms, 1,512 k-points): 30 s on 16 vCPUs (AMD EPYC).", "Together these used 51 vCPU-minutes."]}}